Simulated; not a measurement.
{"formula": "Tl2PmTbS4", "space_group": "P2/m", "property": "Bader charges", "method": {"name": "r²SCAN+rVV10, with Bader's analysis of the density", "program": "our DFT code", "known_error": "In our tests on ten compounds of lanthanides with 4f in the core, our DFT code's charge on the lanthanide was 0.03 to 0.08 e higher than VASP's, and no other element's differed by more."}, "notes": ["A Bader charge is not an oxidation state: in a salt it's usually smaller, and in an alloy it also counts how the atoms share the space.", "Our own script averages the atoms' charges, and gives any maximum of the density on a bond between two like atoms of a non-metal or metalloid to those atoms.", "The values leave out spin–orbit coupling.", "The remaining notes are on the crystal's structure and ground state.", "Pm and Tb are calculated as trivalent, with their 4f electrons held in the core, so those moments and levels are left out. Their PAW files are pslibrary's, regenerated with an added f projector that was set by agreement with VASP.", "The gap in r²SCAN+rVV10 is typically 20 to 30% too narrow, by our tests.", "The ground state's values with spin–orbit coupling are our DFT code's without it, plus the changes that VASP finds in r²SCAN, since our DFT code can't add it with our PAW files that hold 4f electrons in the core."], "structure": {"cell": {"a": 7.031, "b": 4.058, "c": 7.806, "beta": 107.46}, "sites": [["Tl", "1a", 0, 0, 0], ["Tl", "1e", 0.5, 0.5, 0], ["Pm", "1f", 0, 0.5, 0.5], ["Tb", "1g", 0.5, 0, 0.5], ["S", "2m", 0.2405, 0, 0.7047], ["S", "2n", 0.2714, 0.5, 0.2978]], "relaxed_in": "r²SCAN+rVV10", "starting_structure": "a calculated one from the Alexandria database"}, "values": {"mean_charges_e": {"Tl": 0.61, "Pm": 1.93, "Tb": 1.94, "S": -1.28}, "mean_basin_volumes_Å3": {"Tl": 29.8, "Pm": 18.3, "Tb": 16.3, "S": 29.6}}, "ground_state": {"method": "r²SCAN+rVV10", "program": "our DFT code", "energy_above_hull_meV_per_atom": 2, "magnetic_order_without_4f_moments": "none"}, "run_times": {"this_property": ["Our DFT code, r²SCAN+rVV10 single point with Bader charges (8 atoms, 200 k-points): 39 s on 4 vCPUs (Intel Xeon)."]}}